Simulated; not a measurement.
{"formula": "Na3BiSc2Se6", "space_group": "C2/m", "property": "refractive index and optical absorption", "method": {"name": "r²SCAN with spin–orbit coupling, by independent particles, with the shift that would give HSE06's gap without the coupling, and without excitons, local fields or phonons", "program": "dft", "known_error": "In our tests it missed 15 measured gaps of compounds of Tl, Pb or Bi by 0.4 eV on average, mostly too low, and eight refractive indices were 4% too high."}, "notes": ["Each transition is smeared by 0.1 eV, which limits how well an onset is placed."], "caution": "The crystal's structure or ground state is in some doubt; see the notes after the results.", "values": {"refractive_index_at_long_wavelengths": 2.67, "electronic_permittivity": 7.11, "refractive_index_at_589_nm": 2.97, "refractive_index_at_589_nm_by_polarisation": {"perpendicular to the ab plane": 2.7, "along a": 3.1, "along b": 3.1}, "birefringence_at_long_wavelengths": 0.256, "birefringence_at_589_nm": 0.396, "abbe_number": 5.2, "onset_of_direct_absorption_at_1_per_μm_eV": 2.81, "onset_above_band_gap_eV": 0.1, "onset_of_direct_absorption_at_10_per_μm_eV": 2.81, "direct_absorption_at_589_nm_per_μm": 0, "efficiency_of_an_ideal_solar_cell_0.5_μm_thick_by_direct_absorption_percent": 6.7}, "structure": {"cell": {"a": 6.986, "b": 12.108, "c": 7.294, "beta": 108.76}, "sites": [["Na", "2a", 0, 0, 0], ["Na", "4g", 0, 0.3394, 0], ["Bi", "2d", 0, 0.5, 0.5], ["Sc", "4h", 0, 0.1677, 0.5], ["Se", "4i", 0.223, 0, 0.7242], ["Se", "8j", 0.2487, 0.1759, 0.2753]], "relaxed_in": "r²SCAN", "starting_structure": "a calculated one from the Alexandria database"}, "ground_state": {"method": "r²SCAN", "program": "dft", "energy_above_hull_meV_per_atom": 10, "magnetic_order": "none"}, "notes_on_the_results": {"notes": ["Every transition is moved up by 0.63 eV, which without the coupling would make the least direct gap 3.15 eV, as in HSE06. The coupling narrows r²SCAN's least direct gap by 0.34 eV, to 2.18 eV, which the shift makes 2.81 eV. It narrows r²SCAN's band gap by 0.09 eV, and the same change turns the 2.80 eV in HSE06 into 2.71 eV.", "All polarisations reach 1 per μm together, at 2.81 eV.", "Up to 10 eV, the mean ε₂, smoothed by 0.1 eV, has peaks of 11 at 3.8 eV and 13 at 5.2 eV.", "Sunlight (AM1.5G) offers 3.9 mA/cm² above the band gap of 2.71 eV, of which a film 500 nm thick on a mirror, with no reflection at its front, absorbs 3.0 by direct transitions. With only the radiative loss of a perfect absorber with that gap, a film's efficiency would be 6.7%.", "Without the coupling, by the same functional and shift, absorption would reach 1 per μm at 3.15 eV, which is 0.35 eV above its band gap of 2.80 eV; the spread between polarisations would be 0.11 eV; the index at 589 nm would be 2.85; the Abbe number would be 8.3; a film's efficiency would be 2.7%.", "HSE06's own gap with the coupling is 2.52 eV, where this spectrum takes 2.71.", "The remaining notes are on the crystal's structure and ground state.", "Spin–orbit coupling narrows the gap in r²SCAN little, if at all. In our tests on such compounds of Pb, Bi or Po, that gap was typically 20 to 30% narrower than HSE06's, which may itself be too wide."]}, "run_times": {"this_property": ["r²SCAN single point (12 atoms, 36 k-points): 10 s on 4 vCPUs (Intel Xeon).", "HSE06 single point with band energies (12 atoms, 36 k-points, bands at 6 k-points): 25 s on 16 vCPUs (Intel Xeon).", "r²SCAN+SOC single point with band energies (12 atoms, 36 k-points, with a search for the band edges over many further k-points): 25 s on 16 vCPUs (Intel Xeon).", "r²SCAN+SOC single point with independent-particle optics (12 atoms, 36 k-points, 972-point k-mesh for the optics, 288 bands): 5.3 min on 16 vCPUs (AMD EPYC).", "r²SCAN single point with independent-particle optics (12 atoms, 36 k-points, 972-point k-mesh for the optics, 144 bands): 50 s on 16 vCPUs (Intel Xeon).", "r²SCAN single point with independent-particle optics (12 atoms, 4×4×4 k-mesh, 144 bands, k·p interpolation between the k-points): 79 s on 4 vCPUs (AMD EPYC).", "Together these used 1.9 vCPU-hours."]}}